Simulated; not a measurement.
{"formula": "BaFe(PO4)2", "space_group": "C2/m", "property": "relaxed structure and formation energy", "method": {"name": "r²SCAN+U (U = 2.5 eV on Fe)", "program": "dft", "known_error": "On oxides and halides with a U in our tests, it missed measured formation enthalpies by 0.03 eV per atom and volumes by 1% on average. Its competing phases and elements may have used any of our builds. Put on one zero, their energies agreed within 0.13 meV per atom in nine of ten, but about one magnetic run in fifty ended in another state."}, "notes": ["A learned potential took the relaxation's first steps, and DFT finished it. No distortion of lower symmetry was looked for, except any that an order of spins or orbitals brings, so the crystal may be unstable against one.", "The hull is built from a list of measured and predicted phases of these elements, in the same method. Most of those were relaxed by a learned potential and then loosely by DFT, which in a few left the potential's cell as it was.", "The energies of the metals with a U, and of O₂, F₂ and Cl₂, each have a shift that is fitted to measured formation enthalpies.", "The states at the Fermi level are averaged over about 0.1 eV.", "A label such as O1 counts that element's sites, in the structure's order.", "The formation energy is relative to bcc Ba, Fe's fitted energy, black P (measured enthalpies usually start from red P or else from white P, which lies higher) and O₂'s fitted energy.", "Our list of phases has no other structure of this formula, so none was compared.", "r²SCAN+U can choose the wrong magnetic order, or give one to a crystal that really has none."], "caution": "Some of these results are doubtful; see the notes after them.", "structure": {"cell": {"a": 8.015, "b": 5.238, "c": 7.75, "beta": 95.85}, "sites": [["Ba", "2a", 0, 0, 0], ["Fe", "2c", 0, 0, 0.5], ["P", "4i", 0.3752, 0, 0.7008], ["O", "4i", 0.2374, 0, 0.5491], ["O", "4i", 0.3155, 0, 0.881], ["O", "8j", 0.0149, 0.2593, 0.3144]], "relaxed_in": "r²SCAN+U (U = 2.5 eV on Fe)", "before_relaxation": {"source": "a calculated one, made by putting other elements into a structure from the Materials Project or the Crystallography Open Database and relaxing it with the learned potential PET-OMat", "space_group": "C2/m", "cell": {"a": 8.346, "b": 5.3, "c": 7.872, "beta": 94.13}, "sites": [["Ba", "2a", 0, 0, 0], ["Fe", "2c", 0, 0, 0.5], ["P", "4i", 0.3664, 0, 0.7075], ["O", "4i", 0.2284, 0, 0.5675], ["O", "4i", 0.3134, 0, 0.8907], ["O", "8j", 0.0292, 0.2597, 0.314]]}}, "values": {"formation_energy_eV_per_atom": -2.472, "energy_above_hull_meV_per_atom": 57, "band_gap_eV": 0.0, "states_at_fermi_level_per_eV_per_atom": 0.24, "unenhanced_sommerfeld_coefficient_mJ_per_K2_per_mol_of_atoms": 0.57, "density_g_per_cm3": 3.93, "volume_Å3_per_atom": 13.49, "magnetic_order": "ferromagnetic", "kind_of_order_is_decided_in_this_method": false, "net_moment_μB_per_formula_unit": 4.0, "dimensions_of_bonding": 3, "is_polar": false, "nearest_neighbours_Å": {"P–O": 1.52, "Fe–O": 1.9, "Ba–O": 2.78}, "neighbours": {"Ba": "10 O (6 at 2.78 and 4 at 3.10 Å)", "Fe": "6 O (2 at 1.90 and 4 at 1.99 Å) [FeO₆ octahedron, angles 86 to 94°]", "P": "4 O (1 at 1.52, 1 at 1.53 and 2 at 1.55 Å)", "O1": "1 P at 1.53 Å and 1 Fe at 1.90 Å (P–O–Fe 142°)", "O2": "1 P at 1.52 Å and 3 Ba (1 at 2.78 and 2 at 3.10 Å)", "O3": "1 P at 1.55 Å, 1 Fe at 1.99 Å (P–O–Fe 133°) and 1 Ba at 2.78 Å"}, "shortest_distances_of_other_pairs_Å": {"Ba–Fe": 3.88}, "lowest_mixture_of_other_formulas": [{"formula": "BaFe2(P2O7)2", "space_group": "P-1", "share_of_atoms": 0.583, "formation_energy_eV_per_atom": -2.502, "structure_is_from": "the Materials Project"}, {"formula": "Ba2P2O7", "space_group": "Pnma", "share_of_atoms": 0.306, "formation_energy_eV_per_atom": -3.112, "structure_is_from": "the Materials Project"}, {"formula": "Fe2O3", "space_group": "R-3c", "share_of_atoms": 0.069, "formation_energy_eV_per_atom": -1.703, "structure_is_from": "the Materials Project"}, {"formula": "O2", "share_of_atoms": 0.042}], "energy_above_that_mixture_meV_per_atom": 57}, "notes_on_the_results": {"notes": ["Through its 10 O, Ba shares edges with 6 Ba, 2 Fe and 4 P, and corners with 2 P. Through its 6 O, Fe shares edges with 2 Ba, and corners with 6 P. Through its 4 O, P shares edges with 2 Ba, and corners with 1 Ba and 3 Fe.", "The magnetic order is undecided, since the lowest states are too close to rank with confidence.", "Occupations of the d shells' natural orbitals, out of 1 for each spin, with U = 2.5 eV on Fe: Fe, majority 0.99 × 3, 0.95, 0.91 and minority 0.26, 0.25, 0.13, 0.11, 0.08.", "The electrons with a U may settle in several states, and this is the lowest that a search found in this cell.", "Its Fermi level lies about 0.3 eV below a gap of about 2.1 eV, with 1 hole between them for every 12 atoms.", "The crystal comes out as a metal with its U, which suits insulators: a U favours moments, and an order of charges or orbitals that would open a gap can be missed."]}, "run_times": {"relaxation_and_ground_state": ["The learned potential PET-OMat, first guess at the structure, which DFT may not use (12 atoms): 10 s on 4 vCPUs (Intel Xeon).", "r²SCAN+U single point, 8 runs (12 atoms): from 7 s (48 k-points, spin-polarised) to 79 s (1,024 k-points, spin-polarised) on 4 vCPUs, summing to 3.4 min.", "r²SCAN+U single point, 12 runs (spin-polarised): from 11 s (12 atoms, 192 k-points, light settings) to 1.9 min (48 atoms, 256 k-points) on 16 vCPUs (AMD EPYC), summing to 5.8 min.", "r²SCAN+U search for the lowest filling of the orbitals, 2 runs (12 atoms, 18 k-points, spin-polarised, light settings): 8 to 12 s each on 4 vCPUs (Intel Xeon).", "r²SCAN+U relaxation, 2 runs (12 atoms): 41 s (256 k-points, 9 steps) and 1.8 min (240 k-points, spin-polarised, 8 steps) on 4 vCPUs (Intel Xeon).", "r²SCAN+U relaxation (48 atoms, 64 k-points, spin-polarised, 7 steps): 1.7 min on 16 vCPUs (AMD EPYC).", "r²SCAN+U single point (12 atoms, 192 k-points, light settings): 88 s on 4 vCPUs (AMD EPYC).", "r²SCAN+U single point with band energies (12 atoms, 1,024 k-points, bands at 392 k-points, spin-polarised): 34 s on 16 vCPUs (AMD EPYC).", "r²SCAN+U single point with band energies (12 atoms, 1,024 k-points, bands at 38 k-points, spin-polarised): 54 s on 4 vCPUs (AMD EPYC 9R45).", "Together these used 2.7 vCPU-hours."]}}